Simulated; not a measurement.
{"formula": "Cs2NaBAs2", "space_group": "C2/m", "property": "Bader charges", "method": {"name": "r²SCAN+rVV10, with Bader's analysis of the density", "program": "our DFT code", "known_error": "In our tests on over 100 crystals, our DFT code's and VASP's mean charges of an element differed by 0.01 e in the median, and by about 0.3 e at most, in perchlorates, where our DFT code's match a calculation with all the electrons."}, "notes": ["Sites are numbered by element in the order of the structure's list, and are given only where an element's atoms differ by 0.05 e or more.", "A Bader charge is not an oxidation state: in a salt it's usually smaller, and in an alloy it also counts how the atoms share the space.", "Our own script averages the atoms' charges, and gives any maximum of the density on a bond between two like atoms of a non-metal or metalloid to those atoms.", "The remaining notes are on the crystal's structure and ground state.", "The gap in r²SCAN+rVV10 is typically 20 to 30% too narrow, by our tests."], "values": {"mean_charges_e": {"Cs": 0.74, "Na": 0.81, "B": -0.22, "As": -1.03}, "charges_of_unlike_sites_e": {"As1": -1.06, "As2": -1.01}, "mean_basin_volumes_Å3": {"Cs": 40.9, "Na": 11.1, "B": 16.3, "As": 44.8}}, "structure": {"cell": {"a": 12.957, "b": 5.433, "c": 12.958, "beta": 118.45}, "sites": [["Cs", "4i", 0.0887, 0, 0.4034], ["Cs", "4i", 0.3347, 0, 0.8232], ["Na", "4i", 0.3378, 0, 0.1245], ["B", "2a", 0, 0, 0], ["B", "2d", 0, 0.5, 0.5], ["As", "4i", 0.0903, 0, 0.9224], ["As", "4i", 0.357, 0, 0.3618]], "relaxed_in": "r²SCAN+rVV10", "starting_structure": "a calculated one from the Alexandria database"}, "ground_state": {"method": "r²SCAN+rVV10", "program": "our DFT code", "energy_above_hull_meV_per_atom": 17, "magnetic_order": "none"}, "run_times": {"this_property": ["Our DFT code, r²SCAN+rVV10 single point with Bader charges (12 atoms, 120 k-points): 9 s on 16 vCPUs (AMD EPYC)."]}}